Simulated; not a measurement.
{"formula": "Cs3SbO3", "space_group": "P2_13", "property": "surface energy and band edges", "of": {"face": "(2 1 0)", "terminations": ["O (out of CsO), with CsO at 0.61 Å, half a plane of Sb at 0.87 Å, Cs (out of CsO) at 1.80 Å, Cs at 2.24 Å, O at 2.56 Å, O at 2.72 Å, CsSb at 2.84 Å, O at 3.10 Å and Cs at 3.59 Å beneath it as cut", "O, with CsSb at 0.28 Å, O at 1.14 Å, Cs at 1.25 Å, O (out of CsO) at 1.50 Å, Cs at 1.65 Å, O at 1.86 Å, CsO at 2.11 Å, half a plane of Sb at 2.36 Å, O at 2.90 Å, Cs at 3.11 Å, Cs (out of CsO) at 3.30 Å and Cs at 3.51 Å beneath it as cut"]}, "method": {"name": "r²SCAN+rVV10 on a slab", "program": "dft"}, "notes": ["The cut isn't flat, but goes round some atoms.", "The cut breaks 10.9 Cs–O (2.86 to 3.16 Å) bonds per nm², for the two new faces together.", "The slab's two sides differ, so its energy and stress are their means, and any pair of numbers is in the order of the terminations.", "The slab is bare and stoichiometric. A learned potential (PET-OMat) chose its cut and starting positions, from which r²SCAN+rVV10 relaxed it, with its middle held.", "The values leave out spin–orbit coupling.", "The remaining notes are on the crystal's structure and ground state.", "The gap in r²SCAN+rVV10 is typically 20 to 30% too narrow, by our tests."], "caution": "Some of these results are doubtful; see the notes after them.", "values": {"mean_surface_energy_J_per_m2": null, "ionisation_energy_eV": null, "electron_affinity_eV": null}, "structure": {"cell": {"a": 9.078}, "sites": [["Cs", "4a", 0.02, 0.02, 0.02], ["Cs", "4a", 0.2736, 0.2736, 0.2736], ["Cs", "4a", 0.7779, 0.7779, 0.7779], ["Sb", "4a", 0.5046, 0.5046, 0.5046], ["O", "12b", 0.0057, 0.2062, 0.4595]], "relaxed_in": "r²SCAN+rVV10", "starting_structure": "a measured one from the Crystallography Open Database", "slab": {"atoms": 140, "thickness_A": 20.3, "surface_cell": {"a": 9.08, "b": 20.3, "gamma": 90.0}}}, "ground_state": {"method": "r²SCAN+rVV10", "program": "dft", "energy_above_hull_meV_per_atom": 0, "magnetic_order": "none"}, "notes_on_the_results": {"notes": ["Those differ slightly, which adds to the error of any difference between the runs, and can by itself fail a check.", "More than 3.5 Å below the face, neighbouring atoms move 0.5 Å against each other as the slab relaxes, so it may no longer be a piece of this crystal. So its figures are unreliable, and none is given as a value.", "The remaining notes are on the crystal's structure and ground state.", "Learned potentials relaxed some other structures of this formula and put them higher, and DFT didn't calculate them, so one may still be lower."], "on_the_method": {"known_error": "None applies, since it gives no value."}}, "run_times": {"this_property": ["The learned potential PET-OMat, first guess at the structure, which DFT may not use (28 atoms): 12 s on 4 vCPUs (AMD EPYC).", "The learned potential PET-OMat, screening and relaxations of candidate slabs, 5 runs: from 2.0 min (at most 128 atoms, 1 face) to 6.5 min (at most 128 atoms, 8 faces) on 16 vCPUs, summing to 18 min.", "r²SCAN+rVV10 relaxation in a fixed cell, 8 runs (cell with vacuum): from 58 s (56 atoms, 4 k-points, 5 steps) to 6.1 min (140 atoms, 2 k-points, 6 steps) on 16 vCPUs (Intel Xeon), summing to 18 min.", "r²SCAN+rVV10 single point, 13 runs: from 17 s (56 atoms, 2 k-points, cell with vacuum) to 4.8 min (28 atoms, 325 k-points) on 16 vCPUs (Intel Xeon), summing to 21 min.", "r²SCAN+rVV10 single point, 4 runs (28 atoms): from 37 s (3×3×3 k-mesh) to 83 s (20 k-points) on 4 vCPUs (Intel Xeon), summing to 3.5 min.", "r²SCAN+rVV10 single point with band energies, 4 runs (cell with vacuum): from 4.5 min (84 atoms, 6 k-points, bands at 12 k-points) to 9.0 min (140 atoms, 3 k-points, bands at 10 k-points) on 16 vCPUs (Intel Xeon), summing to 25 min.", "r²SCAN+rVV10 single point with band energies, 2 runs (28 atoms, bands at 1 k-point): 26 s (2×2×2 k-mesh) and 37 s (3×3×3 k-mesh) on 4 vCPUs (Intel Xeon).", "HSE06 single point with band energies (28 atoms, 2×2×2 k-mesh, bands at 1 k-point): 38 s on 16 vCPUs (AMD EPYC).", "HSE06 single point, 3 runs (56 atoms, cell with vacuum): from 1.7 min (2 k-points) to 3.9 min (4 k-points) on 16 vCPUs (Intel Xeon), summing to 8.8 min.", "r²SCAN+rVV10 single point, 2 runs (84 atoms, cell with vacuum): 4.8 min (4 k-points) and 21 min (25 k-points) on 16 vCPUs (Intel Xeon).", "Together these used 32 vCPU-hours.", "These runs were for 5 cuts of its faces together."]}}